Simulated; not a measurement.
{"formula": "Rb2Co(H2P2O7)2·2H2O", "space_group": "P-1", "property": "relaxed structure and formation energy", "method": {"name": "r²SCAN+U (U = 2.3 eV on Co)", "program": "dft", "known_error": "On oxides and halides with a U in our tests, it missed measured formation enthalpies by 0.03 eV per atom and volumes by 1% on average. Its competing phases and elements may have used any of our builds. Put on one zero, their energies agreed within 0.13 meV per atom in nine of ten, but about one magnetic run in fifty ended in another state."}, "notes": ["The hull is built from a list of measured and predicted phases of these elements, in the same method. Most of those were relaxed by a learned potential and then loosely by DFT, which in a few left the potential's cell as it was.", "The energies of the metals with a U, and of O₂, F₂ and Cl₂, each have a shift that is fitted to measured formation enthalpies.", "The formation energy leaves out zero-point energy, which matters with so much hydrogen.", "A label such as H1 counts that element's sites, in the structure's order.", "The formation energy is relative to bcc Rb, Co's fitted energy, H₂ molecules, black P (measured enthalpies usually start from red P or else from white P, which lies higher) and O₂'s fitted energy.", "Our list of phases has no other structure of this formula, so none was compared.", "In our tests on oxides, the gap in r²SCAN with a U missed measured ones by 0.5 eV on average, and was about as often too wide as too narrow.", "r²SCAN+U can choose the wrong magnetic order, or give one to a crystal that really has none."], "caution": "Some of these results are doubtful; see the notes after them.", "values": {"formation_energy_eV_per_atom": -1.929, "energy_above_hull_meV_per_atom": 0, "band_gap_eV": 4.03, "gap_is_direct": true, "least_direct_gap_eV": 4.03, "density_g_per_cm3": 2.77, "volume_Å3_per_atom": 11.96, "magnetic_order": "ferromagnetic", "kind_of_order_is_decided_in_this_method": false, "net_moment_μB_per_formula_unit": 3.0, "dimensions_of_bonding": 3, "is_polar": false, "nearest_neighbours_Å": {"H–O": 0.98, "P–O": 1.5, "Co–O": 2.09, "Rb–O": 2.9}, "neighbours": {"Rb": "13 O at 2.90 to 3.93 Å [1 more O at 4.22 Å]", "Co": "6 O (2 at 2.09 and 4 at 2.10 Å) [CoO₆ octahedron, angles 87 to 93°]", "H1 and H3": "1 O at 0.98 to 1.02 Å, facing 1 O at 1.52 to 1.75 Å (O–H···O 174 to 176°)", "H2": "1 O at 0.98 Å, facing 1 O at 1.79 Å (O–H···O 171°)", "H4": "1 O at 1.02 Å, facing 1 O at 1.49 Å (O–H···O 175°)", "P1 and P2": "4 O at 1.50 to 1.62 Å", "O1": "2 H at 0.98 Å (108° apart), 1 Co at 2.10 Å and 1 Rb at 3.12 Å", "O2": "2 P at 1.61 and 1.62 Å (128° apart) and 1 Rb at 3.36 Å", "O3": "1 P at 1.50 Å, 1 Co at 2.09 Å (P–O–Co 134°) and 2 Rb at 2.91 and 3.14 Å", "O4": "1 H at 1.49 Å (bonded to another atom), 1 P at 1.50 Å and 1 Rb at 3.40 Å", "O5": "1 P at 1.51 Å and 1 Rb at 3.06 Å", "O6 and O8": "1 H at 1.02 Å, 1 P at 1.56 to 1.57 Å and 1 Rb at 2.90 to 2.98 Å", "O7": "1 P at 1.50 Å, 1 Co at 2.10 Å (P–O–Co 129°) and 2 Rb at 3.12 and 3.76 Å"}, "shortest_distances_of_other_pairs_Å": {"Rb–P": 3.67, "Rb–Co": 3.8}, "lowest_mixture_of_other_formulas": [{"formula": "RbH5P2O8", "space_group": "C2/c", "share_of_atoms": 0.59, "formation_energy_eV_per_atom": -1.87, "structure_is_from": "the Materials Project"}, {"formula": "RbH2PO4", "space_group": "Fdd2", "share_of_atoms": 0.221, "formation_energy_eV_per_atom": -2.034, "structure_is_from": "the Materials Project"}, {"formula": "Co7(HPO4)4(PO4)2", "space_group": "P-1", "share_of_atoms": 0.189, "formation_energy_eV_per_atom": -1.964, "structure_is_from": "the Materials Project"}], "energy_above_that_mixture_meV_per_atom": -4}, "structure": {"cell": {"a": 6.935, "b": 7.41, "c": 7.742, "alpha": 81.1, "beta": 70.73, "gamma": 85.08}, "sites": [["Rb", "2i", 0.4013, 0.7753, 0.2074], ["Co", "1a", 0, 0, 0], ["H", "2i", 0.1217, 0.1856, 0.6477], ["H", "2i", 0.1156, 0.3202, 0.7901], ["H", "2i", 0.2363, 0.4622, 0.041], ["H", "2i", 0.4251, 0.2351, 0.4181], ["P", "2i", 0.1561, 0.2321, 0.2587], ["P", "2i", 0.2602, 0.6932, 0.745], ["O", "2i", 0.0562, 0.2104, 0.7753], ["O", "2i", 0.0856, 0.7339, 0.6463], ["O", "2i", 0.1918, 0.113, 0.1098], ["O", "2i", 0.2356, 0.158, 0.4151], ["O", "2i", 0.2357, 0.4996, 0.8431], ["O", "2i", 0.2465, 0.4247, 0.1709], ["O", "2i", 0.2519, 0.8376, 0.8637], ["O", "2i", 0.4526, 0.707, 0.5687]], "relaxed_in": "r²SCAN+U (U = 2.3 eV on Co)", "before_relaxation": {"source": "a calculated one from the Materials Project", "space_group": "P-1", "cell": {"a": 6.928, "b": 7.285, "c": 7.714, "alpha": 81.4, "beta": 70.25, "gamma": 86.85}, "sites": [["Rb", "2i", 0.4119, 0.7872, 0.2048], ["Co", "1a", 0, 0, 0], ["H", "2i", 0.1132, 0.1963, 0.6562], ["H", "2i", 0.1185, 0.3313, 0.8006], ["H", "2i", 0.2377, 0.4727, 0.0464], ["H", "2i", 0.408, 0.2341, 0.4276], ["P", "2i", 0.1452, 0.2377, 0.2665], ["P", "2i", 0.27, 0.7026, 0.7408], ["O", "2i", 0.0555, 0.219, 0.7865], ["O", "2i", 0.0965, 0.7305, 0.6428], ["O", "2i", 0.1847, 0.1164, 0.1171], ["O", "2i", 0.216, 0.1639, 0.4272], ["O", "2i", 0.2413, 0.51, 0.8501], ["O", "2i", 0.242, 0.433, 0.1792], ["O", "2i", 0.2636, 0.8577, 0.8503], ["O", "2i", 0.4619, 0.7124, 0.5627]]}}, "notes_on_the_results": {"notes": ["DFT reaches this structure both by itself and after a learned potential has taken the relaxation's first steps. No distortion of lower symmetry was looked for, except any that an order of spins or orbitals brings, so the crystal may be unstable against one.", "Another state ties with parallel spins, which are shown by convention.", "The lowest orders that were compared lie within 1 meV per magnetic atom of each other, so in this method the crystal would order only below about 10 K, if at all, unless other pairs of spins couple more strongly.", "Through its 6 O, Co shares corners with 4 P. Through its 4 O, each P shares corners with 1 Co and 1 P (P–O–P 128°). That count leaves out Rb.", "The relaxed crystal is itself among the listed phases, one from the Materials Project, and the Materials Project or the COD lists a sample in its space group.", "The magnetic order is undecided, since the lowest states are too close to rank with confidence.", "Occupations of the d shells' natural orbitals, out of 1 for each spin, with U = 2.3 eV on Co: Co, majority 1.00 × 4, 0.99 and minority 1.00 × 2, 0.10, 0.09, 0.03.", "The electrons with a U may settle in several states, and this is the lowest that a search found in this cell.", "The band gap is direct, at the zone-boundary point k = (0, 0.5, 0.5). Both edges of the gap belong to the minority spin. Here k is in the reciprocal axes of the conventional cell."]}, "run_times": {"relaxation_and_ground_state": ["The learned potential PET-OMat, first guess at the structure, which DFT may not use (31 atoms): 16 s on 4 vCPUs (AMD EPYC).", "r²SCAN+U single point, 25 runs: from 8 s (31 atoms, 36 k-points, light settings) to 69 s (62 atoms, 60 k-points, spin-polarised) on 16 vCPUs (AMD EPYC), summing to 8.9 min.", "r²SCAN+U search for the lowest filling of the orbitals, 3 runs (31 atoms, 8 k-points, spin-polarised, light settings): 42 s to 3.4 min each on 4 vCPUs (AMD EPYC), summing to 5.8 min.", "r²SCAN+U relaxation, 3 runs (31 atoms, spin-polarised): from 21 s (36 k-points, 2 steps) to 64 s (36 k-points, 12 steps) on 16 vCPUs (AMD EPYC), summing to 2.0 min.", "r²SCAN+U single point with band energies, 2 runs (31 atoms, 120 k-points, spin-polarised): 37 s (bands at 40 k-points) and 67 s (bands at 126 k-points) on 16 vCPUs (AMD EPYC).", "Together these used 3.8 vCPU-hours."]}}